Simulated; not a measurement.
{"formula": "Cu2HgSiSe4", "space_group": "I-42m", "property": "band gap under pressure", "method": {"name": "r²SCAN, from cells of slightly less and more volume with the shape and atoms relaxed, at 0 K", "program": "dft", "known_error": "In our tests of r²SCAN on nine mostly stiff crystals without moments, the gap's dE/d ln V was on average 1.0 eV from the measured one and its dE/dP 7 meV per GPa, though a soft crystal's error per GPa can be many times that."}, "notes": ["The remaining notes are on the crystal's structure and ground state.", "The ground state's two gaps alone don't show whether spin–orbit coupling has inverted the bands.", "r²SCAN puts Cu's and Ag's filled d levels too high, so such a compound's gap is typically 0.6 to 1.1 eV too narrow, and can close."], "caution": "Some of these results are doubtful; see the notes after them.", "structure": {"cell": {"a": 5.754, "c": 10.88}, "sites": [["Cu", "4d", 0, 0.5, 0.25], ["Hg", "2a", 0, 0, 0], ["Si", "2b", 0, 0, 0.5], ["Se", "8i", 0.2211, 0.2211, 0.3674]], "relaxed_in": "r²SCAN", "starting_structure": "a calculated one from the Alexandria database"}, "values": {"gap_slope_with_pressure_meV_per_GPa": 37.7, "gap_slope_with_log_volume_eV": -2.51, "least_direct_gap_slope_with_log_volume_eV": -2.51, "hydrostatic_bulk_modulus_GPa": 66.6}, "ground_state": {"method": "r²SCAN", "program": "dft", "energy_above_hull_meV_per_atom": 0, "band_gap_eV": 0.23, "band_gap_with_spin_orbit_eV": 0.19, "magnetic_order": "none"}, "notes_on_the_results": {"notes": ["With 1% less and more volume (steps of 0.01 in ln V), and the shape and atoms relaxed, the pressure changes by +0.68 and −0.65 GPa, which is a bulk modulus of 66.6 GPa. Each 1% of volume changes a by 0.31% and c by 0.39%.", "The r²SCAN gap changes by +25 meV when squeezed and by −25 meV when stretched, so dE/d ln V is −2.51 eV and dE/dP is 37.7 meV per GPa.", "The gap stays direct, so the least direct gap has nearly the same slope.", "Spin–orbit coupling may invert the bands, and these values, which leave it out, could then be far off."]}, "run_times": {"this_property": ["r²SCAN relaxation in a fixed cell, 5 runs (8 atoms, 200 k-points): from 11 s (1 step) to 23 s (3 steps) on 4 vCPUs (AMD EPYC), summing to 82 s.", "r²SCAN single point with band energies, 3 runs (8 atoms, 147 k-points): from 13 s to 20 s (both of those: bands at 70 k-points) on 4 vCPUs (AMD EPYC), summing to 49 s.", "Together these used 8.7 vCPU-minutes."]}}